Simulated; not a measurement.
{"formula": "Na4SiO4", "space_group": "P-1", "property": "orbital make-up of the electronic states", "method": {"name": "r²SCAN, with Löwdin's projections of the states", "program": "our DFT code", "known_error": "In our tests on 61 crystals, our DFT code and VASP agreed within 0.05 eV on a centre and 1 point on a share nine times in ten, but another choice of orbitals often changes a share by 10 to 60% of itself, and typically moves a centre by 0.1 eV, or by 0.3 for an early metal's d and 0.7 for a metal's p."}, "notes": ["Our DFT code projects the states on free atoms' orbitals, made orthogonal by Löwdin's method, and our own script averages over energy, so counts and shares are approximate.", "A shell's centre is the mean energy of the middle 80% of its filled states, over all its element's atoms, and its marks are the means around their 10% and 90% points. Its count includes its share of the bonds, so a formally empty shell has one too.", "What a shell has below the lowest energy that is counted, as in the 2s bands of N, O and F, is left out, so its count can be short.", "Energies are from the valence-band top, and states are counted down to −12 eV. A shell may have gaps between its marks, so its centre is a mean and needn't be a level. Weight in a distant band can pull a mark far out, and the centre too.", "The shares of the highest filled and the lowest empty state are means over any states that are degenerate with them. Those within 0.3 eV can differ, since a flatter band nearby can outweigh that state.", "The remaining notes are on the crystal's structure and ground state.", "The gap in r²SCAN is typically 20 to 30% too narrow, by our tests."], "caution": "Some of these results are doubtful; see the notes after them.", "values": {"filled_shells": {"Si 3p": {"electrons_per_atom": 0.9, "centre_eV": -3.16, "lower_mark_eV": -3.4, "upper_mark_eV": -2.2}, "O 2p": {"electrons_per_atom": 5.3, "centre_eV": -1.59, "lower_mark_eV": -3.8, "upper_mark_eV": -0.1}}, "shares_within_0.3_eV_of_the_valence_band_top_percent": {"O 2p": 98, "the rest": 2}, "shares_within_0.3_eV_of_the_conduction_band_bottom_percent": {"O 2p": 3, "Si 3p": 1, "the rest": 97}, "shares_of_the_highest_filled_state_percent": {"O 2p": 99, "the rest": 1}, "shares_of_the_lowest_empty_state_percent": {"Si 3p": 1, "the rest": 99}}, "structure": {"cell": {"a": 5.554, "b": 5.561, "c": 8.387, "alpha": 71.81, "beta": 80.85, "gamma": 67.52}, "sites": [["Na", "2i", 0.2315, 0.4825, 0.0622], ["Na", "2i", 0.2362, 0.597, 0.67], ["Na", "2i", 0.2566, 0.2357, 0.4814], ["Na", "2i", 0.2665, 0.0457, 0.8901], ["Si", "2i", 0.2242, 0.843, 0.252], ["O", "2i", 0.0419, 0.15, 0.1479], ["O", "2i", 0.0414, 0.6534, 0.3061], ["O", "2i", 0.3537, 0.8466, 0.4129], ["O", "2i", 0.4638, 0.7089, 0.1255]], "relaxed_in": "r²SCAN", "starting_structure": "a calculated one from the Materials Project"}, "ground_state": {"method": "r²SCAN", "program": "our DFT code", "energy_above_hull_meV_per_atom": 0, "magnetic_order": "none"}, "notes_on_the_results": {"notes": ["The rest of the states lies in shells that aren't named, such as most elements' outer s, or in no orbital, as between the atoms. At the conduction-band bottom it is so large that the named shells are a poor description. Most metals' empty p shells aren't projected on, so their neighbours' counts and shares take in part of that weight."]}, "run_times": {"this_property": ["Our DFT code, r²SCAN single point with density of states (18 atoms, 100 k-points, 847-point k-mesh for the density of states): 31 s on 16 vCPUs (AMD EPYC)."]}}